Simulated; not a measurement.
{"formula": "CdGeAs2", "space_group": "I-42d", "property": "point defect", "of": {"defect": "Cd vacancy"}, "method": {"name": "HSE06 supercell at one k-point, with the atoms held where r²SCAN+rVV10 left them after a search in PBEsol, and corrected for its size", "program": "VASP 6.6.1, with our DFT code for the band gap and the permittivities, our DFT code for the step to the valence-band top, and pydefect 0.10.1 for the correction", "known_error": "This sort of defect wasn't checked systematically, but donors' levels deeper than 0.1 eV were 0.3 eV from measured ones on average, and anion vacancies' 0.5 eV. Any check of this hybrid's levels against measurement, here or in the notes, used r²SCAN's step from the supercell's highest filled level to the valence-band top. None was repeated with the hybrid's own step, which is used here. That step is calculated in our DFT code, and is taken to be the same in VASP."}, "notes": ["At a charge of 0 or above, the vacancy's holes can bond the anions around it in many ways. So further starting structures brought those anions together, or moved one towards the empty site. The most promising new structures, if any, were also relaxed in r²SCAN+rVV10, and count where it finds them clearly lower. A still lower one isn't ruled out."], "caution": "Some of these results are doubtful; see the notes after them.", "structure": {"cell": {"a": 5.957, "c": 11.236}, "sites": [["Cd", "4a", 0, 0, 0], ["Ge", "4b", 0, 0, 0.5], ["As", "8d", 0.2784, 0.25, 0.125]], "relaxed_in": "r²SCAN+rVV10", "starting_structure": "a calculated one from the Materials Project"}, "values": {"host_band_gap_eV": 0.52, "stable_charges": [0, -1, -2], "further_charges_may_be_stable": true, "transition_levels": [{"charges": "0/-1", "above_valence_band_eV": null, "below_conduction_band_eV": null}, {"charges": "-1/-2", "above_valence_band_eV": null, "below_conduction_band_eV": null}]}, "ground_state": {"method": "r²SCAN+rVV10", "program": "our DFT code", "energy_above_hull_meV_per_atom": 0, "magnetic_order": "none"}, "notes_on_the_results": {"notes": ["Charges from +2 to −2 were calculated, in a supercell of 48 atoms whose images lie 11.0 Å apart. There, at one mean-value k-point, away from Γ, VASP relaxed 17 defect structures with PBEsol, and then, with r²SCAN+rVV10, the best at each charge that the defect held. A relaxation stops, often at its first step in the second functional, once it is predicted to gain under 4 meV more in the first or 8 meV in the second, and that gain is counted. One that runs out of steps may have up to 50 meV left. The size correction (after Kumagai and Oba) uses a static permittivity of 15.2 to 15.7 by axis, from our DFT code's perturbation theory with r²SCAN. That functional gives this crystal a direct gap of only 0.18 eV, so the permittivity is a rough one, from a coarse k-mesh that avoids the points of high symmetry.", "VASP then ran HSE06 on five of the defect's structures and on the perfect cell, with the atoms held. Those are the states that were stable in r²SCAN or might become so, and the hybrid hasn't tested any other charge. The valence-band top is the perfect cell's highest level, moved by HSE06's own step from its k-point to the true top, and the gap of 0.5 eV is HSE06's by our DFT code. The step from the perfect cell's highest filled level to the valence-band top is 0.47 eV, by two HSE06 runs in our DFT code on r²SCAN+rVV10's structures: the perfect supercell at its one k-point, and the crystal's own cell on a k-mesh. Having only one k-point shifts that level, usually downwards through the exact exchange, and counting the step from it cancels that error.", "A carrier is widely spread in the hybrid. In so small a cell its exchange with itself and the size correction then make its level too deep, so that isn't settled. In our tests such acceptors came out 0.15 to 0.35 eV deeper than measured.", "As the Fermi level rises through the gap, the defect's charge goes from 0 to −1, then −2. (0/−1) isn't settled: at a charge of 0, a further hole may well be held like the one before it, but this method can't show by how much. (−1/−2) isn't settled, and came out 0.06 eV above the valence-band top and 0.46 eV below the conduction-band bottom. It isn't known whether the defect can turn positive.", "Counting from the valence-band top, the study from r²SCAN+rVV10's energies, in the same gap, has (0/−1) shallow, about 0.013 eV from the valence-band top by a hydrogen-like model; (−1/−2) shallow, about 0.053 eV from the valence-band top by a hydrogen-like model.", "At a charge of −2, its 4 nearest As (at first 2.63 Å away) move about 0.35 Å inwards. At a charge of −1, with one unpaired electron and 47% of the atoms' spin on eight As, its 4 nearest As (at first 2.63 Å away) move about 0.4 Å inwards.", "At a charge of −1 a carrier has a wide orbital, which in so small a cell gains up to 0.11 eV too much by exchange with itself, so it may be bound that much less.", "These further numbers aren't settled. By HSE06's own states, at +2, +1, 0, −1 and −2, (0/−1) lies 0.32 eV inside the valence band. The energy of so spread a hole depends on the cell. At its one k-point, the perfect crystal's highest filled level lies 0.47 eV below the valence-band top, and the hole gains up to 0.11 eV by exchange with itself.", "The remaining notes are on the crystal's structure and ground state.", "In r²SCAN+rVV10, a gap as narrow as this crystal's is often half the real one, or less."]}, "run_times": {"this_property": ["Our DFT code, r²SCAN single point, 2 runs (8 atoms): 5 s (75 k-points) and 8 s (200 k-points) on 4 vCPUs (AMD EPYC).", "Our DFT code, r²SCAN single point with band energies, 4 runs (8 atoms): from 6 s (147 k-points, bands at 3 k-points) to 13 s (5×5×5 k-mesh, bands at 4 k-points) on 4 vCPUs (AMD EPYC), summing to 39 s.", "Our DFT code, HSE06 single point (8 atoms, 75 k-points): 23 s on 16 vCPUs (AMD EPYC).", "Our DFT code, HSE06 single point with band energies (8 atoms, 75 k-points, bands at 3 k-points): 57 s on 16 vCPUs (AMD EPYC).", "Our DFT code, r²SCAN DFPT permittivity and Born charges with their ground state (8 atoms, 75 k-points): 13 min on 4 vCPUs (AMD EPYC).", "Our DFT code, r²SCAN DFPT Γ-point phonons with their ground state (8 atoms, 75 k-points): 9.9 min on 16 vCPUs (AMD EPYC).", "pydefect, finite-size charge corrections, 17 runs: 2 to 3 s each on 4 vCPUs (AMD EPYC), summing to 37 s.", "Our DFT code, HSE06 single point of the perfect supercell for the step to the valence-band top (48 atoms, 1 k-point): 11 s on 16 vCPUs (Intel Xeon).", "Our DFT code, HSE06 single point with band edges for the step to the valence-band top (8 atoms, 125 k-points): 9 s on 16 vCPUs (Intel Xeon).", "Its runs, timed or not, include those on the perfect crystal, and the semilocal search for the defect's structures."]}}